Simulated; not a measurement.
{"formula": "Na3LiSn2O6", "space_group": "C2/m", "property": "Bader charges", "method": {"name": "r²SCAN, with Bader's analysis of the density", "program": "our DFT code", "known_error": "In our tests on over 100 crystals, our DFT code's and VASP's mean charges of an element differed by 0.01 e in the median, and by about 0.3 e at most, in perchlorates, where our DFT code's match a calculation with all the electrons."}, "notes": ["A Bader charge is not an oxidation state: in a salt it's usually smaller, and in an alloy it also counts how the atoms share the space.", "Our own script averages the atoms' charges, and gives any maximum of the density on a bond between two like atoms of a non-metal or metalloid to those atoms.", "The values leave out spin–orbit coupling.", "The remaining notes are on the crystal's structure and ground state.", "The gap in r²SCAN is typically 20 to 30% too narrow, by our tests."], "values": {"mean_charges_e": {"Na": 0.87, "Li": 0.91, "Sn": 2.48, "O": -1.41}, "mean_basin_volumes_Å3": {"Na": 7.8, "Li": 3.2, "Sn": 10.1, "O": 15.1}}, "structure": {"cell": {"a": 5.428, "b": 9.397, "c": 5.691, "beta": 108.52}, "sites": [["Na", "2a", 0, 0, 0], ["Na", "4g", 0, 0.3427, 0], ["Li", "2d", 0, 0.5, 0.5], ["Sn", "4h", 0, 0.1673, 0.5], ["O", "4i", 0.2165, 0, 0.7092], ["O", "8j", 0.2477, 0.323, 0.7105]], "relaxed_in": "r²SCAN", "starting_structure": "a calculated one, made by putting other elements into a structure from the Materials Project or the Crystallography Open Database and relaxing it with the learned potential PET-OMat"}, "ground_state": {"method": "r²SCAN", "program": "our DFT code", "energy_above_hull_meV_per_atom": 0, "magnetic_order": "none"}, "run_times": {"this_property": ["Our DFT code, r²SCAN single point with Bader charges (12 atoms, 256 k-points): 45 s on 4 vCPUs (Intel Xeon)."]}}